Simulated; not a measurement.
{"formula": "Sc2VIr5B2", "space_group": "P4/mbm", "property": "vacancy", "of": {"defect": "V vacancy", "charge": 0}, "method": {"name": "r²SCAN supercell, relaxed in a fixed cell", "program": "dft", "known_error": "In 25 pure metals the vacancy's energy was 0.3 eV from the measured one on average and up to 1.1 eV off; no alloy or metallic compound was checked, and of magnetic compounds only two oxides, whose O vacancies were 0.3 and 0.9 eV too high."}, "notes": ["It is in an antiferromagnetic supercell of 80 atoms that repeats every 11.2 Å.", "In the compound the chemical potential of V is at most its element's, and wherever it is lower, the vacancy costs less by as much.", "The values leave out spin–orbit coupling.", "The remaining notes are on the crystal's structure and ground state.", "r²SCAN can give a metal moments that are too large, or that the real one lacks, and can choose the wrong order."], "structure": {"cell": {"a": 9.37, "c": 3.065}, "sites": [["Sc", "4g", 0.1765, 0.6765, 0], ["V", "2a", 0, 0, 0], ["Ir", "2c", 0, 0.5, 0.5], ["Ir", "8j", 0.0706, 0.2184, 0.5], ["B", "4g", 0.3775, 0.8775, 0]], "relaxed_in": "r²SCAN", "starting_structure": "a measured one from the Crystallography Open Database"}, "values": {"formation_energy_with_its_atom_put_in_its_element_eV": 1.43, "the_same_with_no_atom_moved_eV": 2.03, "element_as": "bcc V (space group Im-3m)", "change_of_net_moment_muB": 2.6}, "ground_state": {"method": "r²SCAN", "program": "dft", "energy_above_hull_meV_per_atom": 19, "magnetic_order": "antiferromagnetic"}, "notes_on_the_results": {"notes": ["Relaxing moves the nearest atoms: 8 Ir by 0.01 Å outwards; 2 V by 0.02 Å outwards.", "A learned potential (PET-OMat) gave DFT its first guess, and found no other low minimum by pushing the atoms around this vacancy."]}, "run_times": {"this_property": ["The learned potential PET-OMat, relaxations of a supercell with a vacancy (79 atoms, 1 defect position): 33 s on 16 vCPUs (AMD EPYC).", "r²SCAN relaxation in a fixed cell, 2 runs (3×3×3 k-mesh, spin-polarised, 5 steps): 2.4 min (79 atoms) and 3.0 min (80 atoms) on 16 vCPUs (Intel Xeon).", "r²SCAN single point, 4 runs (spin-polarised): from 17 s (20 atoms, 108 k-points) to 7.9 min (79 atoms, 144 k-points) on 16 vCPUs (Intel Xeon), summing to 10 min.", "Together these used 4.4 vCPU-hours.", "Its runs, timed or not, include those on the perfect crystal, but not any shared ones behind its element's energy."]}}